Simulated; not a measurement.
{"formula": "Mg3Ir", "space_group": "P6_3cm", "property": "surface energy and work function", "of": {"face": "(1 0 -1 1)", "terminations": ["half a plane of Ir, with MgIr at 0.89 Å beneath it as cut", "half a plane of Ir, with 2 Mg at 0.22 Å beneath it as cut"]}, "method": {"name": "r²SCAN on a slab", "program": "dft", "known_error": "In our r²SCAN tests, work functions were 0.2 eV too low on average and up to 0.7 (37 faces of 16 crystals), and five elements' mean surface energies within 21% of measurement; compounds' are untested."}, "notes": ["The surface stress is rough: in our test on one face of a metal, it went from 0.8 to 1.9 N/m with the mesh and the thickness.", "The cut leaves half of one plane on each side, and a face that ends in a whole plane can have very different values.", "The cut breaks 25.1 Mg–Mg (2.87 to 3.42 Å) and 19.1 Mg–Ir (2.64 to 3.10 Å) bonds per nm², for the two new faces together.", "The slab's two sides differ, so its energy and stress are their means, and any pair of numbers is in the order of the terminations.", "The slab is bare and stoichiometric. A learned potential (PET-OMat) chose its cut and starting positions, from which r²SCAN relaxed it, with its middle held. A reconstruction may have been missed, and no other thickness was tried.", "The values leave out spin–orbit coupling."], "structure": {"cell": {"a": 7.856, "c": 8.204}, "sites": [["Mg", "2a", 0, 0, 0], ["Mg", "4b", "1/3", "2/3", 0.1095], ["Mg", "6c", 0.2872, 0, 0.2368], ["Mg", "6c", 0.3714, 0, 0.8961], ["Ir", "6c", 0.3282, 0, 0.567]], "relaxed_in": "r²SCAN", "starting_structure": "a calculated one from the Materials Project", "slab": {"atoms": 96, "thickness_A": 10.5, "surface_cell": {"a": 11.36, "b": 15.71, "gamma": 110.2}}}, "values": {"mean_surface_energy_J_per_m2": 1.32, "work_function_eV": [3.91, 3.6], "mean_tensile_surface_stress_averaged_over_directions_N_per_m": 0.7, "outer_atoms_move_out_from_slab_middle_A": [{"Ir": -0.32}, {"Ir": -0.34}]}, "ground_state": {"method": "r²SCAN", "program": "dft", "energy_above_hull_meV_per_atom": 0, "magnetic_order": "none"}, "notes_on_the_results": {"notes": ["Another cut of this face gives 1.26 J/m², as the mean of its two sides."]}, "run_times": {"this_property": ["The learned potential PET-OMat, first guess at the structure, which DFT may not use (24 atoms): 11 s on 4 vCPUs (AMD EPYC).", "The learned potential PET-OMat, screening and relaxations of candidate slabs, 4 runs: from 97 s (at most 112 atoms, 1 face) to 7.2 min (at most 112 atoms, 9 faces) on 16 vCPUs (AMD EPYC), summing to 13 min.", "r²SCAN relaxation in a fixed cell, 4 runs (cell with vacuum): from 36 s (48 atoms, 25 k-points, 4 steps) to 5.1 min (96 atoms, 12 k-points, 5 steps) on 16 vCPUs (AMD EPYC), summing to 7.7 min.", "r²SCAN single point, 8 runs: from 25 s (24 atoms, 392 k-points) to 3.2 min (96 atoms, 20 k-points, cell with vacuum) on 16 vCPUs (AMD EPYC), summing to 12 min.", "Together these used 8.9 vCPU-hours.", "These runs were for 4 cuts of its faces together."]}}